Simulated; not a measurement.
{"formula": "Y2PdZn", "space_group": "P2_1/m", "property": "plasma frequency and Fermi velocity", "method": {"name": "r²SCAN", "program": "The DFT code and BoltzTraP2 26.3.1", "known_error": "In our tests on 28 metals, its plasma frequencies missed the measured ones by 13% in the median and were mostly too high, most of all in the magnets Fe and FeSn, at 1.7 and 2.6 times the measured."}, "notes": ["BoltzTraP2 interpolated the bands from 6314 irreducible k-points. The sums over the Fermi surface are at 300 K, without spin–orbit coupling. The plasma frequency is Drude's, unscreened. All electrons are taken to have one mean free path λ, which isn't calculated. Correlations that make electrons heavier are left out."], "caution": "The crystal's structure or ground state is in some doubt; see the notes after the results.", "values": {"plasma_frequency_eV": 3.17, "rms_fermi_velocity_1e5_m_per_s": 3.34, "resistivity_times_mean_free_path_1e-16_ohm_m2": 17.8, "lowest_plasma_frequency_eV": 2.66, "highest_plasma_frequency_eV": 3.47, "resistivity_times_mean_free_path_along_best_axis_1e-16_ohm_m2": 14.7, "resistivity_times_mean_free_path_along_worst_axis_1e-16_ohm_m2": 23.6}, "structure": {"cell": {"a": 5.86, "b": 4.57, "c": 7.433, "beta": 113.57}, "sites": [["Y", "2e", 0.2147, 0.25, 0.4243], ["Y", "2e", 0.2337, 0.25, 0.9167], ["Pd", "2e", 0.6419, 0.25, 0.2943], ["Zn", "2e", 0.6711, 0.25, 0.7987]], "relaxed_in": "r²SCAN", "starting_structure": "a guess, made by putting other elements into a known structure and scaling its cell"}, "ground_state": {"method": "r²SCAN", "program": "dft", "energy_above_hull_meV_per_atom": 18, "magnetic_order": "none"}, "notes_on_the_results": {"notes": ["The plasma frequency is 3.47 eV at 12° from c, 3.32 along b and 2.66 at 12° from the normal to the bc plane, with a root mean square of 3.17. On their own k-mesh, these sums have 0.79 states per eV and atom at the Fermi level.", "The resistivity times λ is 14.7 × 10⁻¹⁶ Ω m² at 15° from c, 17.0 along b and 23.6 at 15° from the normal to the bc plane, with a harmonic mean of 17.8.", "The remaining notes are on the crystal's structure and ground state.", "Another structure of this formula, one from Alexandria in space group P4/mmm, lies 7 meV per atom below the crystal."]}, "run_times": {"this_property": ["r²SCAN single point with band energies, 13 runs (8 atoms, 270 k-points): from 7 s (bands at 325 k-points) to 75 s (bands at 1,578 k-points) on 16 vCPUs, summing to 7.2 min.", "BoltzTraP2, band interpolation and Boltzmann transport, 4 runs (8 atoms, 6 bands): from 3 s (126 irreducible k-points) to 27 s (2,304 irreducible k-points) on 4 vCPUs (AMD EPYC), summing to 38 s.", "BoltzTraP2, band interpolation and Boltzmann transport (8 atoms, 6 bands, 6,314 irreducible k-points): 85 s on 32 vCPUs (AMD EPYC).", "Together these used 2.7 vCPU-hours."]}}